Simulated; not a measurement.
{"series": "Ions by the loss of iPr from Te(iPr)X, in the gas", "what_changes": "the ligand X", "about": "These values are gathered from the members' own records, and the series may have further members that aren't given here. A pair of members is compared in the methods that have both. The methods disagree on it if two put it in opposite orders, each by more than any stated margin, and it's otherwise too close to tell if one is within that margin. Signs are counted likewise. A percentage is null where the mean size is within the margin. Agreement between methods doesn't show that they're right.", "quantities": [{"quantity": "the threshold at 0 K of dissociative attachment, with the electron on what is lost, in eV", "methods_and_checks": ["A threshold is the least energy that an electron has to bring for the parts at rest, with no barrier or resonance calculated, and a negative one means that the step gives out energy. Single points in PySCF, in a triple-zeta basis with diffuse functions (quadruple zeta for CCSD(T)), on ωB97X-D3(BJ) structures, with a shared spin–orbit shift and, unless the value is vertical, zero-point energy. A member may never have been made. Each ion has the lowest form that any start reached. Other isomers weren't searched for, and may lie lower. Thresholds of attachment aren't checked against measurements."], "members": [{"member": "e⁻ + TeH(iPr) → TeH + iPr⁻ (X = H)", "ωB97M-V": 2.3, "PBE0-D3(BJ)": 2.4, "r²SCAN-D4": 2.25, "B2GP-PLYP-D3(BJ)": 2.37, "CCSD(T)": 2.29}, {"member": "e⁻ + Te(iPr)2 → Te(iPr) + iPr⁻ (X = iPr, isopropyl)", "note": "Te(iPr) keeps 1 imaginary mode, of up to 65i cm⁻¹, which pushing the atoms that way didn't remove.", "ωB97M-V": 2.31, "PBE0-D3(BJ)": 2.39, "r²SCAN-D4": 2.24, "B2GP-PLYP-D3(BJ)": 2.38, "CCSD(T)": 2.32}, {"member": "e⁻ + Te(iPr)F → TeF + iPr⁻ (X = F)", "ωB97M-V": 2.42, "PBE0-D3(BJ)": 2.52, "r²SCAN-D4": 2.38, "B2GP-PLYP-D3(BJ)": 2.49, "CCSD(T)": 2.41}, {"member": "e⁻ + Te(iPr)Cl → TeCl + iPr⁻ (X = Cl)", "ωB97M-V": 2.37, "PBE0-D3(BJ)": 2.46, "r²SCAN-D4": 2.3, "B2GP-PLYP-D3(BJ)": 2.45, "CCSD(T)": 2.36}], "agreement": {"margin": 0.05, "all methods": {"on_each_member's_sign": {"agree": 4, "disagree": 0}, "on_each_pair's_order": {"agree": 2, "disagree": 0, "too_close_to_tell": 4}}, "PBE0-D3(BJ) against ωB97M-V": {"on_each_member's_sign": {"agree": 4, "disagree": 0}, "on_each_pair's_order": {"agree": 4, "disagree": 0, "too_close_to_tell": 2}, "mean_difference": 0.0925, "mean_absolute_difference_as_percent_of_the_mean_size": 3.9, "mean_absolute_difference_in_changes_between_members_as_percent_of_their_mean_size": 16.7}, "r²SCAN-D4 against ωB97M-V": {"on_each_member's_sign": {"agree": 4, "disagree": 0}, "on_each_pair's_order": {"agree": 3, "disagree": 0, "too_close_to_tell": 3}, "mean_difference": -0.0575, "mean_absolute_difference_as_percent_of_the_mean_size": 2.4, "mean_absolute_difference_in_changes_between_members_as_percent_of_their_mean_size": 26.2}, "B2GP-PLYP-D3(BJ) against ωB97M-V": {"on_each_member's_sign": {"agree": 4, "disagree": 0}, "on_each_pair's_order": {"agree": 4, "disagree": 0, "too_close_to_tell": 2}, "mean_difference": 0.0725, "mean_absolute_difference_as_percent_of_the_mean_size": 3.1, "mean_absolute_difference_in_changes_between_members_as_percent_of_their_mean_size": 7.1}, "CCSD(T) against ωB97M-V": {"on_each_member's_sign": {"agree": 4, "disagree": 0}, "on_each_pair's_order": {"agree": 3, "disagree": 0, "too_close_to_tell": 3}, "mean_difference": -0.005, "mean_absolute_difference_as_percent_of_the_mean_size": 0.4, "mean_absolute_difference_in_changes_between_members_as_percent_of_their_mean_size": 14.3}}}, {"quantity": "the threshold at 0 K of dissociative ionisation, in eV", "methods_and_checks": ["A threshold is the least energy that an electron has to bring for the parts at rest, with no barrier or resonance calculated, and a negative one means that the step gives out energy. Single points in PySCF, in a triple-zeta basis with diffuse functions (quadruple zeta for CCSD(T)), on ωB97X-D3(BJ) structures, with a shared spin–orbit shift and, unless the value is vertical, zero-point energy. A member may never have been made. Each ion has the lowest form that any start reached. Other isomers weren't searched for, and may lie lower. The check that follows covers only the members that are marked as within it. On 16 measured thresholds of dissociative ionisation (of halomethanes, three hydrides and three carbonyls), ωB97M-V is off by a mean of 0.25 eV (2.1%), which passes the limit of 3% that was set beforehand, as do its trends."], "members": [{"member": "e⁻ + TeH(iPr) → TeH⁺ + iPr + 2 e⁻ (X = H)", "ωB97M-V": 11.07, "PBE0-D3(BJ)": 11.05, "r²SCAN-D4": 10.88, "B2GP-PLYP-D3(BJ)": 11.01, "CCSD(T)": 11.06}, {"member": "e⁻ + Te(iPr)2 → Te(iPr)⁺ + iPr + 2 e⁻ (X = iPr, isopropyl)", "ωB97M-V": 10.13, "PBE0-D3(BJ)": 10.02, "r²SCAN-D4": 9.84, "B2GP-PLYP-D3(BJ)": 10.07, "CCSD(T)": 10.19}, {"member": "e⁻ + Te(iPr)F → TeF⁺ + iPr + 2 e⁻ (X = F)", "ωB97M-V": 11.31, "PBE0-D3(BJ)": 11.26, "r²SCAN-D4": 11.06, "B2GP-PLYP-D3(BJ)": 11.25, "CCSD(T)": 11.3}, {"member": "e⁻ + Te(iPr)Cl → TeCl⁺ + iPr + 2 e⁻ (X = Cl)", "ωB97M-V": 10.96, "PBE0-D3(BJ)": 10.88, "r²SCAN-D4": 10.66, "B2GP-PLYP-D3(BJ)": 10.91, "CCSD(T)": 10.98}], "agreement": {"margin": 0.05, "all methods": {"on_each_member's_sign": {"agree": 4, "disagree": 0}, "on_each_pair's_order": {"agree": 6, "disagree": 0}}, "PBE0-D3(BJ) against ωB97M-V": {"on_each_member's_sign": {"agree": 4, "disagree": 0}, "on_each_pair's_order": {"agree": 6, "disagree": 0}, "mean_difference": -0.065, "mean_absolute_difference_as_percent_of_the_mean_size": 0.6, "mean_absolute_difference_in_changes_between_members_as_percent_of_their_mean_size": 8.2}, "r²SCAN-D4 against ωB97M-V": {"on_each_member's_sign": {"agree": 4, "disagree": 0}, "on_each_pair's_order": {"agree": 6, "disagree": 0}, "mean_difference": -0.258, "mean_absolute_difference_as_percent_of_the_mean_size": 2.4, "mean_absolute_difference_in_changes_between_members_as_percent_of_their_mean_size": 10.1}, "B2GP-PLYP-D3(BJ) against ωB97M-V": {"on_each_member's_sign": {"agree": 4, "disagree": 0}, "on_each_pair's_order": {"agree": 6, "disagree": 0}, "mean_difference": -0.0575, "mean_absolute_difference_as_percent_of_the_mean_size": 0.5, "mean_absolute_difference_in_changes_between_members_as_percent_of_their_mean_size": 0.8}, "CCSD(T) against ωB97M-V": {"on_each_member's_sign": {"agree": 4, "disagree": 0}, "on_each_pair's_order": {"agree": 6, "disagree": 0}, "mean_difference": 0.015, "mean_absolute_difference_as_percent_of_the_mean_size": 0.2, "mean_absolute_difference_in_changes_between_members_as_percent_of_their_mean_size": 6.6}}}, {"quantity": "the threshold at 0 K of dissociative attachment, with the electron on what remains, in eV", "methods_and_checks": ["A threshold is the least energy that an electron has to bring for the parts at rest, with no barrier or resonance calculated, and a negative one means that the step gives out energy. Single points in PySCF, in a triple-zeta basis with diffuse functions (quadruple zeta for CCSD(T)), on ωB97X-D3(BJ) structures, with a shared spin–orbit shift and, unless the value is vertical, zero-point energy. A member may never have been made. Each ion has the lowest form that any start reached. Other isomers weren't searched for, and may lie lower. Thresholds of attachment aren't checked against measurements."], "members": [{"member": "e⁻ + TeH(iPr) → TeH⁻ + iPr (X = H)", "ωB97M-V": 0.03, "PBE0-D3(BJ)": 0.01, "r²SCAN-D4": -0.16, "B2GP-PLYP-D3(BJ)": 0.09, "CCSD(T)": 0.06}, {"member": "e⁻ + Te(iPr)2 → Te(iPr)⁻ + iPr (X = iPr, isopropyl)", "ωB97M-V": 0.3, "PBE0-D3(BJ)": 0.28, "r²SCAN-D4": 0.1, "B2GP-PLYP-D3(BJ)": 0.33, "CCSD(T)": 0.31}, {"member": "e⁻ + Te(iPr)F → TeF⁻ + iPr (X = F)", "ωB97M-V": 0.01, "PBE0-D3(BJ)": 0.02, "r²SCAN-D4": -0.11, "B2GP-PLYP-D3(BJ)": 0.07, "CCSD(T)": 0.06}, {"member": "e⁻ + Te(iPr)Cl → TeCl⁻ + iPr (X = Cl)", "ωB97M-V": -0.23, "PBE0-D3(BJ)": -0.21, "r²SCAN-D4": -0.36, "B2GP-PLYP-D3(BJ)": -0.17, "CCSD(T)": -0.19}], "agreement": {"margin": 0.05, "all methods": {"on_each_member's_sign": {"agree": 2, "disagree": 2}, "on_each_pair's_order": {"agree": 5, "disagree": 0, "too_close_to_tell": 1}}, "PBE0-D3(BJ) against ωB97M-V": {"on_each_member's_sign": {"agree": 2, "disagree": 0, "too_close_to_tell": 2}, "on_each_pair's_order": {"agree": 5, "disagree": 0, "too_close_to_tell": 1}, "mean_difference": -0.0025, "mean_absolute_difference_as_percent_of_the_mean_size": 12.3, "mean_absolute_difference_in_changes_between_members_as_percent_of_their_mean_size": 9.3}, "r²SCAN-D4 against ωB97M-V": {"on_each_member's_sign": {"agree": 2, "disagree": 0, "too_close_to_tell": 2}, "on_each_pair's_order": {"agree": 5, "disagree": 0, "too_close_to_tell": 1}, "mean_difference": -0.16, "mean_absolute_difference_as_percent_of_the_mean_size": 112.3, "mean_absolute_difference_in_changes_between_members_as_percent_of_their_mean_size": 18.6}, "B2GP-PLYP-D3(BJ) against ωB97M-V": {"on_each_member's_sign": {"agree": 2, "disagree": 0, "too_close_to_tell": 2}, "on_each_pair's_order": {"agree": 5, "disagree": 0, "too_close_to_tell": 1}, "mean_difference": 0.0525, "mean_absolute_difference_as_percent_of_the_mean_size": 36.8, "mean_absolute_difference_in_changes_between_members_as_percent_of_their_mean_size": 5.6}, "CCSD(T) against ωB97M-V": {"on_each_member's_sign": {"agree": 2, "disagree": 0, "too_close_to_tell": 2}, "on_each_pair's_order": {"agree": 5, "disagree": 0, "too_close_to_tell": 1}, "mean_difference": 0.0325, "mean_absolute_difference_as_percent_of_the_mean_size": 22.8, "mean_absolute_difference_in_changes_between_members_as_percent_of_their_mean_size": 8.1}}}]}